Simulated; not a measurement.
{"formula": "Mg2Pd2In", "space_group": "Immm", "property": "electric field gradients and quadrupole couplings", "method": {"name": "r²SCAN", "program": "our DFT code", "known_error": "In our tests on 74 crystals, 83 quadrupole couplings of various elements lay typically 10% from the measured ones, and within 25% four times in five, though small ones can be far off."}, "notes": ["The gradients are for atoms at rest. Vzz is the tensor's principal value of largest size. A coupling is the size of eQVzz/h, for the isotope's tabulated quadrupole moment Q (Stone, IAEA, INDC(NDS)-0833, 2021).", "Spin–orbit coupling is left out, which can move the gradients at and beside In. In our tests it moved some heavy elements' by next to nothing, and Bi's in Bi₂Se₃ by over half.", "The gradient at Pd is what is left of large parts that cancel. In our repeats of gradients over 0.3 × 10²¹ V/m² that passed our other checks, our DFT code's and VASP's sizes differed by over a quarter at 3 of 36 sites of Pd and 12 of 55 of Pt."], "caution": "Some of these results are doubtful; see the notes after them.", "structure": {"cell": {"a": 4.378, "b": 5.694, "c": 7.415}, "sites": [["Mg", "4i", 0, 0, 0.306], ["Pd", "4g", 0, 0.2675, 0], ["In", "2b", 0, 0.5, 0.5]], "relaxed_in": "r²SCAN", "starting_structure": "a guess, made by putting other elements into a known structure and scaling its cell"}, "values": {"sites": {"Mg": {"Vzz_1e21_V_per_m2": -1.03, "asymmetry": 0.67, "isotope": "25Mg", "quadrupole_coupling_size_MHz": 4.96, "highest_NQR_line_MHz": 1.39}, "Pd": {"Vzz_1e21_V_per_m2": -8.79, "asymmetry": 0.94, "isotope": "105Pd", "quadrupole_coupling_size_MHz": 140, "highest_NQR_line_MHz": 37.5}, "In": {"Vzz_1e21_V_per_m2": 22.3, "asymmetry": 0.69, "Vzz_axis": "along c", "isotope": "115In", "quadrupole_coupling_size_MHz": 416, "highest_NQR_line_MHz": 66.5}}}, "ground_state": {"method": "r²SCAN", "program": "our DFT code", "energy_above_hull_meV_per_atom": 61, "magnetic_order": "none"}, "notes_on_the_results": {"notes": ["By Löwdin's projections, In's p orbital along the axis of Vzz holds 0.86 electrons, and the two across it 1.00 each on average. These counts move charge from anions to cations, so they compare only between sites with like neighbours, and to about 0.03 electron. In our tests an imbalance of under 0.2 electron followed the gradient poorly.", "At Mg and Pd, a coarser mesh of k-points may change the gradient by up to a quarter, or by 0.04 × 10²¹ V/m² where it is small.", "Where the asymmetry is near 1, Vzz's sign and axis say little.", "The remaining notes are on the crystal's structure and ground state.", "Another structure of this formula, one built by analogy with a form of Ca₂Pd₂In, in space group R-3m, lies 33 meV per atom below the crystal."]}, "run_times": {"this_property": ["Our DFT code, r²SCAN single point with electric field gradients (5 atoms, 4,800 k-points): 11 s on 16 vCPUs (AMD EPYC).", "Our DFT code, r²SCAN single point with electric field gradients (5 atoms, 2,025 k-points): 14 s on 4 vCPUs (AMD EPYC).", "Our DFT code, r²SCAN single point (5 atoms, 1,152 k-points): 15 s on 4 vCPUs (AMD EPYC).", "Together these used 4.9 vCPU-minutes."]}}